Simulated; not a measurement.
{"formula": "Mg2Pt9Cu", "space_group": "P4/mmm", "property": "electric field gradients and quadrupole couplings", "method": {"name": "r²SCAN", "program": "dft", "known_error": "These runs use's own PAW data, which differ from the ground state's."}, "notes": ["The gradients are for atoms at rest. Vzz is the tensor's principal value of largest size. A coupling is the size of eQVzz/h, for the isotope's tabulated quadrupole moment Q (Stone, IAEA, INDC(NDS)-0833, 2021). A site's number counts its element's sites in the structure's order.", "Spin–orbit coupling is left out, which can move the gradients at and beside Pt. In our tests it moved some heavy elements' by next to nothing, and Bi's in Bi₂Se₃ by over half."], "caution": "Some of these results are doubtful; see the notes after them.", "structure": {"cell": {"a": 3.907, "c": 11.729}, "sites": [["Mg", "2g", 0, 0, 0.3312], ["Pt", "1c", 0.5, 0.5, 0], ["Pt", "2e", 0, 0.5, 0.5], ["Pt", "2h", 0.5, 0.5, 0.3318], ["Pt", "4i", 0, 0.5, 0.1628], ["Cu", "1a", 0, 0, 0]], "relaxed_in": "r²SCAN", "starting_structure": "a calculated one from the Alexandria database"}, "values": {"sites": {"Mg": {"Vzz_1e21_V_per_m2": -0.05, "asymmetry": 0.0, "isotope": "25Mg", "quadrupole_coupling_size_MHz": 0.229, "highest_NQR_line_MHz": 0.069}, "Pt1": {"Vzz_1e21_V_per_m2": -5.66, "asymmetry": 0.0, "Vzz_axis": "along c"}, "Pt2": {"Vzz_1e21_V_per_m2": -8.78, "asymmetry": 0.43, "Vzz_axis": "at right angles to c"}, "Pt3": {"Vzz_1e21_V_per_m2": -9.87, "asymmetry": 0.0, "Vzz_axis": "along c"}, "Pt4": {"Vzz_1e21_V_per_m2": -7.62, "asymmetry": 0.04, "Vzz_axis": "at right angles to c"}, "Cu": {"Vzz_1e21_V_per_m2": -0.16, "asymmetry": 0.0, "isotope": "63Cu", "quadrupole_coupling_size_MHz": 0.825, "highest_NQR_line_MHz": 0.412}}}, "ground_state": {"method": "r²SCAN", "program": "dft", "energy_above_hull_meV_per_atom": 0, "magnetic_order": "none"}, "notes_on_the_results": {"notes": ["At Pt4, a coarser mesh of k-points changes the gradient by 7%.", "By Löwdin's projections in the DFT code, Pt2's d orbitals hold 9.10 electrons, and dxy + dx²−y² − (dxz + dyz)/2 − dz² is +0.14, with z along the axis of Vzz; Pt3's d orbitals hold 9.11 electrons, and dxy + dx²−y² − (dxz + dyz)/2 − dz² is +0.15, with z along the axis of Vzz; Pt4's d orbitals hold 9.05 electrons, and dxy + dx²−y² − (dxz + dyz)/2 − dz² is +0.11, with z along the axis of Vzz. These counts move charge from anions to cations, so they compare only between sites with like neighbours, and to about 0.03 electron. A positive imbalance makes Vzz more positive, but uneven p orbitals, which aren't counted, often outweigh it.", "The gradient at Pt1, Pt2, Pt3 and Pt4 is what is left of large parts that cancel.", "At Mg and Cu, a coarser mesh of k-points may change the gradient by up to a quarter, or by 0.04 × 10²¹ V/m² where it is small.", "We haven't compared a gradient at Pt1, Pt2, Pt3 and Pt4 with measurement, so the known error doesn't cover it."]}, "run_times": {"this_property": ["r²SCAN single point with electric field gradients (12 atoms, 1,024 k-points): 2.0 min on 4 vCPUs (Intel Xeon).", "r²SCAN single point with electric field gradients on a coarser k-mesh as a check (12 atoms, 486 k-points): 38 s on 4 vCPUs (Intel Xeon).", "r²SCAN single point (12 atoms, 486 k-points): 35 s on 4 vCPUs (AMD EPYC).", "Together these used 13 vCPU-minutes."]}}